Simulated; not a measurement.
{"series": "Crystals of W with 2 ligands bound by 1 C, 1 ligand bound by 3 C, 1 ligand bound by 5 C", "what_changes": "the ligands, or the crystal's form", "about": "These values are gathered from the members' own records, and the series may have further members that aren't given here. A pair of members is compared in the methods that have both. The methods disagree on it if two put it in opposite orders, each by more than any stated margin, and it's otherwise too close to tell if one is within that margin. Signs are counted likewise. A percentage is null where the mean size is within the margin. Agreement between methods doesn't show that they're right.", "quantities": [{"quantity": "the static energy of sublimation, in kJ/mol", "methods_and_checks": ["Plane-wave PAW DFT in VASP 6.6.1, at 520 eV, without spin–orbit coupling. rev-vdW-DF2 relaxed the crystal, with its cell and in its starting symmetry unless a mode at Γ proved clearly unstable, and the free molecule. r²SCAN-D4, r²SCAN+rVV10 and, in all but the dearest crystals, PBE0-D4 are single points on those structures. The compound is taken to stay this crystal and to evaporate whole: melting, other crystal forms, the loss of a ligand and decomposition weren't calculated, so a value doesn't show that it can be sublimed. In a check against measurements, rev-vdW-DF2 met our marks for enthalpies and temperatures, but missed our mark for changes between like compounds. They're mostly halides, carbonyls, cyclopentadienyls and β-diketonates, with no amide or alkoxide. Some vibrations, single points and gases' shapes were redone after its first scores. On 69 measured crystals the enthalpy's mean error was 13% in rev-vdW-DF2, 13% in r²SCAN-D4, 19% in r²SCAN+rVV10 and 11% in PBE0-D4, with biases of +8%, +3%, +17% and +3%. Part of that is the measurements', as two of one compound differ by 13% on average, in the 39 that have several. In rev-vdW-DF2 the change between 92 like pairs was off by 14 kJ/mol (81% of its mean size), with the right sign in 40 of the 53 changes of 10 kJ/mol or more. On 29, the kelvins at which a measured pressure is reached were off by 8%, 12%, 8% and 12%, in that order of methods, and the pressures by a mean 1.0, 1.6, 1.0 and 1.7 powers of ten. For the 16 metal-organics, hypothetical packings included, log10 of the calculated pressure over the measured one averaged +1.2, +1.9, +0.1 and +2.4, and 9 M(acac)3's entropies of sublimation were 12 to 20% too high, which r²SCAN+rVV10's high enthalpies offset. Hypothetical packings were off by 24% in 25 enthalpies and 15% in 6 temperatures, in rev-vdW-DF2. The worst temperature, ZrBr4's, was off by -44%."], "members": [{"member": "W(C5H5)(allyl)(CO)2 (C5H5 is c1cc[cH-]c1; allyl is C=C[CH2-]) in P2_1/c, hypothetical, packed as its analogue in COD 4075999", "rev-vdW-DF2": 100.8, "r²SCAN-D4": 93.1, "r²SCAN+rVV10": 105.3, "PBE0-D4": 93.1}, {"member": "W(C4H7)(C5H5)(CO)2 (C4H7 is C=C([CH2-])C; C5H5 is c1cc[cH-]c1) in P2_1/c, hypothetical, packed as its analogue in COD 4062528", "rev-vdW-DF2": 105.2, "r²SCAN-D4": 98.8, "r²SCAN+rVV10": 111.6, "PBE0-D4": 97.6}, {"member": "W(C6H9)(C5H5)(CO)2 (C6H9 is C1=CCCC[CH-]1; C5H5 is c1cc[cH-]c1) in P2_1/c, hypothetical, packed as its analogue in COD 4062529", "rev-vdW-DF2": 113.7, "r²SCAN-D4": 103.8, "r²SCAN+rVV10": 118.9, "PBE0-D4": 103.8}, {"member": "W(C7H7O2)(allyl)(CO)2 (C7H7O2 is COC([O-])=C1C=CC=C1; allyl is C=C[CH2-]) in C2/c, hypothetical, packed as its analogue in COD 4069245", "rev-vdW-DF2": 124.2, "r²SCAN-D4": 116.4, "r²SCAN+rVV10": 131.9, "PBE0-D4": 114.3}, {"member": "W(C10H9)(allyl)(CO)2 (C10H9 is Cc1cc2cccc[c-]2c1; allyl is C=C[CH2-]) in P2_1/c, hypothetical, packed as its analogue in COD 4089500", "rev-vdW-DF2": 115.1, "r²SCAN-D4": 107.4, "r²SCAN+rVV10": 121.6, "PBE0-D4": 107.5}, {"member": "W(C11H11)(allyl)(CO)2 (C11H11 is Cc1ccc(C)[c-]2cccc12; allyl is C=C[CH2-]) in P2_1/c, hypothetical, packed as its analogue in COD 4089501", "rev-vdW-DF2": 122.8, "r²SCAN-D4": 112.9, "r²SCAN+rVV10": 127.7, "PBE0-D4": 111.4}], "agreement": {"margin": 2.0, "all methods": {"on_each_member's_sign": {"agree": 6, "disagree": 0}, "on_each_pair's_order": {"agree": 13, "disagree": 0, "too_close_to_tell": 2}}, "r²SCAN-D4 against rev-vdW-DF2": {"on_each_member's_sign": {"agree": 6, "disagree": 0}, "on_each_pair's_order": {"agree": 13, "disagree": 0, "too_close_to_tell": 2}, "mean_difference": -8.23, "mean_absolute_difference_as_percent_of_the_mean_size": 7.2, "mean_absolute_difference_in_changes_between_members_as_percent_of_their_mean_size": 14.1}, "r²SCAN+rVV10 against rev-vdW-DF2": {"on_each_member's_sign": {"agree": 6, "disagree": 0}, "on_each_pair's_order": {"agree": 13, "disagree": 0, "too_close_to_tell": 2}, "mean_difference": 5.87, "mean_absolute_difference_as_percent_of_the_mean_size": 5.2, "mean_absolute_difference_in_changes_between_members_as_percent_of_their_mean_size": 12.9}, "PBE0-D4 against rev-vdW-DF2": {"on_each_member's_sign": {"agree": 6, "disagree": 0}, "on_each_pair's_order": {"agree": 13, "disagree": 0, "too_close_to_tell": 2}, "mean_difference": -9.02, "mean_absolute_difference_as_percent_of_the_mean_size": 7.9, "mean_absolute_difference_in_changes_between_members_as_percent_of_their_mean_size": 16.4}}}]}